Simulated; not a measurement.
{"formula": "Cs2LiAgF4", "space_group": "I-4", "property": "band gap", "method": {"name": "HSE06, without phonons or spin–orbit coupling, but for the values that name the coupling", "program": "dft"}, "notes": ["Coordinates of k are in the reciprocal axes of the conventional cell."], "structure": {"cell": {"a": 6.568, "c": 7.189}, "sites": [["Cs", "2a", 0, 0, 0], ["Cs", "2c", 0, 0.5, 0.25], ["Li", "2b", 0, 0, 0.5], ["Ag", "2d", 0, 0.5, 0.75], ["F", "8g", 0.1387, 0.208, 0.6276]], "relaxed_in": "r²SCAN", "starting_structure": "a calculated one from the Alexandria database"}, "values": {"band_gap_eV": 4.68, "gap_type": "indirect, but nearly direct", "valence_top_at": "zone-boundary point k = (0, 0, 1)", "conduction_bottom_at": "Γ", "least_direct_gap_eV": 4.71, "least_direct_gap_at": "Γ", "band_gap_with_spin_orbit_eV": 4.63}, "ground_state": {"method": "r²SCAN", "program": "dft", "energy_above_hull_meV_per_atom": 73, "band_gap_eV": 3.33, "magnetic_order": "none"}, "notes_on_the_results": {"notes": ["The gap with spin–orbit coupling is HSE06's, less the 0.05 eV that the coupling takes from the gap in r²SCAN on this structure."], "on_the_method": {"known_error": "In our tests on ten ionic halides to which it gave 4 to 6 eV, HSE06 was 1.1 to 2.6 eV narrower than the measured band gap."}}, "run_times": {"this_property": ["HSE06 single point (8 atoms, 32 k-points): 12 s on 16 vCPUs (Intel Xeon).", "r²SCAN+SOC single point with band energies (8 atoms, 4×4×4 k-mesh, with a search for the band edges over many further k-points): 19 s on 16 vCPUs (Intel Xeon).", "Together these used 8.3 vCPU-minutes.", "Of these, the runs added for a study of the band edges with spin–orbit coupling (methods run: r²SCAN+SOC) used 5.1 vCPU-minutes.", "A calculation may also rest on runs that weren't added for it."]}}